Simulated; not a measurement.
{"formula": "Zn2Sn2As3N", "space_group": "C2", "property": "point defect", "of": {"defect": "C on As's site", "site": ["As", "4c", 0.2488, 0.7098, 0.7829]}, "method": {"name": "r²SCAN supercell at one k-point, searched from several starting structures in PBEsol, corrected for its size, and set against HSE06's band edges", "program": "VASP 6.6.1, with our DFT code for the band edges and the permittivity, and pydefect 0.10.1 for the correction", "known_error": "Twenty-four acceptors' levels were 0.26 eV from measured ones on average, and mostly too deep; formation energies were 0.5 eV off for Schottky and Frenkel pairs, nearly all in halides, and a like calculation of neutral oxygen vacancies was 0.8 eV off; those tests had no host whose gap r²SCAN closes."}, "notes": ["The values leave out spin–orbit coupling."], "caution": "Some of these results are doubtful; see the notes after them.", "values": {"stable_charges": null, "transition_levels": null, "formation_energy_with_fermi_level_at_valence_band_top_eV": null, "formation_energy_with_fermi_level_in_mid_gap_eV": null}, "structure": {"cell": {"a": 12.356, "b": 5.621, "c": 5.576, "beta": 116.45}, "sites": [["Zn", "4c", 0.1066, 0, 0.8103], ["Sn", "4c", 0.1169, 0.4271, 0.3949], ["As", "2a", 0, 0.7284, 0], ["As", "4c", 0.2488, 0.7098, 0.7829], ["N", "2b", 0, 0.2142, 0.5]], "relaxed_in": "r²SCAN", "starting_structure": "a calculated one from the Open Quantum Materials Database"}, "ground_state": {"method": "r²SCAN", "program": "our DFT code", "energy_above_hull_meV_per_atom": 92, "magnetic_order": "none"}, "notes_on_the_results": {"notes": ["Charges from +1 to −1 were calculated, in a supercell of 48 atoms whose images lie 10.5 Å apart. There, at one mean-value k-point, away from Γ, VASP relaxed nine defect structures with PBEsol, and then, with r²SCAN, the best at each charge that the defect held. A relaxation stops, often at its first step in the second functional, once it is predicted to gain under 4 meV more in the first or 8 meV in the second, and that gain is counted. One that runs out of steps may have up to 50 meV left. The size correction (after Kumagai and Oba) uses a static permittivity of 16 to 21 by axis, from our DFT code's perturbation theory with r²SCAN. That functional gives this crystal next to no gap, so the permittivity is a rough one, from a coarse k-mesh that avoids the points of high symmetry. Of two sites it is on the one that is lowest at a charge of −1, by 0.57 eV in PBEsol. Its other charges were started only there, and on another site its levels may differ.", "The band edges are HSE06's, by our DFT code, 0.3 eV apart. Aligned by the mean electrostatic potential, HSE06's valence-band top lies 0.20 eV below r²SCAN's, and its conduction-band bottom 0.08 eV above r²SCAN's, whose gap is 0.00 eV with the supercell's settings. Since its bands meet or nearly do, r²SCAN's edges needn't be the same states as HSE06's, so whatever rests on them is rough. Unless it is said below, a deep level stays put while those edges move, so its depth changes by that edge's shift.", "The defect's levels aren't settled, since at a charge of +1 the whole cell rearranged. Started from the same rearrangement, the perfect supercell gains nothing that matters in PBEsol, so the rearrangement is the defect's own, and reaches too far for this cell.", "The study goes on without counting those runs of the defect, so none of the numbers below is settled. That leaves no calculated state at a charge of +1, though one there may be stable. It may lie far lower, so any formation energy below may be far too high, and any charge beyond those that were calculated is a guess. As the Fermi level rises through the gap, the defect's charge goes from 0 to −1. (0/−1) is shallow: no deeper state of its hole was found, and a hydrogen-like model with a calculated band mass of 0.35 free-electron masses binds it by roughly 0.015 eV.", "At a charge of −1, it has 2 Zn at 2.07 Å and 2 Sn at 2.18 Å, where As had 2 Zn at 2.46 Å and 2 Sn at 2.59 Å.", "Formation energy, not settled: 2.80 eV with the Fermi level in mid-gap (2.92 eV at the valence-band top and 2.66 eV at the conduction-band bottom), with chemical potentials, counted from the elements at 0 K, of −0.24 eV for C and −0.51 eV for As, in equilibrium with elemental Sn, solid ZnSnAs₂ from the Materials Project, solid ZnSnN₂ from the Materials Project, solid Zn₃As₂ from the Materials Project and solid ZnCN₂ from the Materials Project. By these energies the crystal can't form from N₂ at 1000 K and 1 bar (−1.03 eV for N), so, of the growths that its competing phases allow, the one that needs the least of that gas is taken, whether or not it is the best. These energies put the crystal 92 meV per atom above its competing phases of other formulas, so it is taken as level with them, which narrows the chemical potentials' range or fixes them.", "At a charge of +1 at least one starting structure didn't settle, or rearranged the whole cell, and is left out.", "These further numbers aren't settled. A state at a charge of +1 isn't counted, since the whole cell rearranged. If it is counted, then by r²SCAN's own states, at +1 and −1, the uncounted state at a charge of +1 misses being stable by 1.48 eV.", "With so narrow a gap in r²SCAN the bands are far from parabolic, so the band mass is rough, and so is a shallow level's depth. Only the nearest neighbours are listed, so longer bonds may be left out.", "The remaining notes are on the crystal's structure and ground state.", "The ground state's bands, in r²SCAN, touch or overlap only slightly, and that functional can close a real gap."]}, "run_times": {"this_property": ["Our DFT code, r²SCAN single point (8 atoms, 48 k-points): 9 s on 4 vCPUs (Intel Xeon Platinum 8488C).", "Our DFT code, HSE06 single point with band energies, 3 runs (8 atoms, 5×5×5 k-mesh): from 2.7 min (bands at 2 k-points) to 3.3 min (bands at 5 k-points) on 16 vCPUs (AMD EPYC), summing to 9.0 min.", "Our DFT code, r²SCAN single point with band energies (8 atoms, 135 k-points, bands at 4 k-points): 19 s on 4 vCPUs (Intel Xeon Platinum 8488C).", "Our DFT code, r²SCAN DFPT permittivity and Born charges with their ground state (8 atoms, 48 k-points): 7.2 min on 4 vCPUs (AMD EPYC).", "Our DFT code, r²SCAN DFPT Γ-point phonons with their ground state (8 atoms, 48 k-points): 38 min on 4 vCPUs (Intel Xeon 6975P-C).", "pydefect, finite-size charge corrections, 9 runs: 2 to 3 s each on 4 vCPUs (AMD EPYC), summing to 19 s.", "Its runs, timed or not, include those on the perfect crystal, and any on an element, but not those behind its hull of competing phases."]}}